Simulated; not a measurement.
{"formula": "K2BaHgAs2", "space_group": "Pmc2_1", "property": "plasma frequency and Fermi velocity", "method": {"name": "r²SCAN+rVV10", "program": "The DFT code and BoltzTraP2 26.3.1", "known_error": "In our tests on 28 metals, its plasma frequencies missed the measured ones by 13% in the median and were mostly too high, most of all in the magnets Fe and FeSn, at 1.7 and 2.6 times the measured."}, "caution": "Some of these results are doubtful; see the notes after them.", "values": {"plasma_frequency_eV": null, "rms_fermi_velocity_1e5_m_per_s": null, "resistivity_times_mean_free_path_1e-16_ohm_m2": null}, "structure": {"cell": {"a": 4.661, "b": 9.216, "c": 8.658}, "sites": [["K", "2a", 0, 0.1719, 0], ["K", "2b", 0.5, 0.0744, 0.3282], ["Ba", "2a", 0, 0.4564, 0.3786], ["Hg", "2b", 0.5, 0.3163, 0.664], ["As", "2a", 0, 0.1651, 0.6235], ["As", "2b", 0.5, 0.3906, 0.1086]], "relaxed_in": "r²SCAN+rVV10", "starting_structure": "a calculated one from the Alexandria database"}, "ground_state": {"method": "r²SCAN+rVV10", "program": "dft", "energy_above_hull_meV_per_atom": 14, "magnetic_order": "none"}, "notes_on_the_results": {"notes": ["BoltzTraP2 interpolated the bands from 1680 irreducible k-points. The sums over the Fermi surface are at 300 K, without spin–orbit coupling. The plasma frequency is Drude's, unscreened. All electrons are taken to have one mean free path λ, which isn't calculated. Correlations that make electrons heavier are left out. The figures below failed a check, so they are only a guide, and aren't given as values.", "The plasma frequency is 0.38 eV along a, 0.20 along b and 0.19 along c, with a root mean square of 0.27. The root-mean-square velocity is 3.03 × 10⁵ m/s. On their own k-mesh, these sums have 0.010 states per eV and atom at the Fermi level.", "The resistivity times λ is 1200 × 10⁻¹⁶ Ω m² along a, 3900 along c and 5500 along b, with a harmonic mean of 2400. A product of over 999 isn't given as a value, since it is only rough, and the k-mesh's noise can make it far too low.", "With under 0.02 states per eV and atom at the Fermi level the sums are unsure, since the k-meshes may miss or misjudge such small pockets of carriers.", "A plasma frequency under 0.2 eV may be mostly the k-mesh's noise.", "The remaining notes are on the crystal's structure and ground state.", "The ground state's bands, in r²SCAN+rVV10, touch or overlap only slightly, and that functional can close a real gap."]}, "run_times": {"this_property": ["r²SCAN+rVV10 single point with band energies, 9 runs (12 atoms, 144 k-points): from 10 s (bands at 46 k-points) to 69 s (bands at 1,680 k-points) on 16 vCPUs, summing to 4.5 min.", "BoltzTraP2, band interpolation and Boltzmann transport, 5 runs (12 atoms): from 2 s (3 bands, 46 irreducible k-points) to 13 s (4 bands, 1,680 irreducible k-points) on 4 vCPUs (Intel Xeon), summing to 23 s.", "Together these used 74 vCPU-minutes."]}}